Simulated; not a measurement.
{"formula": "Pd5AuIn3", "space_group": "P6_3/mcm", "property": "plasma frequency and Fermi velocity", "method": {"name": "r²SCAN", "program": "The DFT code and BoltzTraP2 26.3.1", "known_error": "In our tests on 28 metals, its plasma frequencies missed the measured ones by 13% in the median and were mostly too high, most of all in the magnets Fe and FeSn, at 1.7 and 2.6 times the measured."}, "notes": ["BoltzTraP2 interpolated the bands from 952 irreducible k-points. The sums over the Fermi surface are at 300 K, without spin–orbit coupling. The plasma frequency is Drude's, unscreened. All electrons are taken to have one mean free path λ, which isn't calculated. Correlations that make electrons heavier are left out."], "values": {"plasma_frequency_eV": 5.1, "rms_fermi_velocity_1e5_m_per_s": 7.1, "resistivity_times_mean_free_path_1e-16_ohm_m2": 14.2, "lowest_plasma_frequency_eV": 4.99, "highest_plasma_frequency_eV": 5.16, "resistivity_times_mean_free_path_along_best_axis_1e-16_ohm_m2": 14.0, "resistivity_times_mean_free_path_along_worst_axis_1e-16_ohm_m2": 14.6}, "structure": {"cell": {"a": 7.923, "c": 5.626}, "sites": [["Pd", "4d", "1/3", "2/3", 0], ["Pd", "6g", 0.3093, 0, 0.25], ["Au", "2b", 0, 0, 0], ["In", "6g", 0.64, 0, 0.25]], "relaxed_in": "r²SCAN", "starting_structure": "a calculated one from the Alexandria database"}, "ground_state": {"method": "r²SCAN", "program": "dft", "energy_above_hull_meV_per_atom": 32, "magnetic_order": "none"}, "notes_on_the_results": {"notes": ["The plasma frequency is 5.16 eV in the ab plane and 4.99 along c, with a root mean square of 5.10. On their own k-mesh, these sums have 0.34 states per eV and atom at the Fermi level.", "The resistivity times λ is 14.0 × 10⁻¹⁶ Ω m² in the ab plane and 14.6 along c, with a harmonic mean of 14.2."]}, "run_times": {"this_property": ["r²SCAN single point with band energies, 10 runs (18 atoms, 175 k-points): from 13 s (bands at 35 k-points) to 2.2 min (bands at 320 k-points) on 16 vCPUs, summing to 11 min.", "BoltzTraP2, band interpolation and Boltzmann transport, 5 runs (18 atoms, 9 bands): from 8 s (35 irreducible k-points) to 25 s (952 irreducible k-points) on 4 vCPUs (AMD EPYC), summing to 69 s.", "Together these used 2.9 vCPU-hours."]}}